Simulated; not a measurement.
{"formula": "SrSi2", "space_group": "I4_1/amd", "property": "Seebeck coefficient against doping and temperature", "of": {"carriers": "electrons"}, "method": {"name": "Boltzmann equation at a constant relaxation time, on r²SCAN's bands with spin–orbit coupling", "program": "The DFT code and BoltzTraP2 26.3.1", "known_error": "In our tests on six undoped semimetals at 300 K, it had the wrong sign in four, and missed the measured coefficients by 9 to 177 μV/K. In later tests with the DFT code on ScAs and WSi₂, whose bands overlap by over 1 eV, it had the right signs, and missed their small coefficients by up to 7 μV/K. Our only test on a doped crystal whose bands overlap by over 0.1 eV in r²SCAN was Cu₃SbSe₄, which is really a semiconductor, and there it missed measured coefficients by up to 340 μV/K."}, "notes": ["Each mass is that of one parabolic band with as many electrons and the same conductivity or Seebeck coefficient. Those are of the electrons alone, and count the undoped crystal's own among them.", "The values without an axis are for grains of all orientations side by side.", "While one sign of carrier conducts, the coefficient depends on how the relaxation time changes with energy, and not on its length. The second set of values has scattering in proportion to the density of states, which in doped crystals missed measurements by more, nearly always falling short, and sometimes had the wrong sign. Among undoped semimetals it had the measured sign in CoSi, NbP, NbAs, TaAs and ScAs, but on r²SCAN's bands not in Fe₂VAl.", "Doping only moves the Fermi level in the static crystal's bands, which is crude at 10²¹ per cm³. Phonon drag and polarons are left out, and whether the crystal can be so doped or so heated isn't calculated.", "The remaining notes are on the crystal's structure and ground state.", "The measured crystal that matches it was made under high pressure, and may be only metastable at normal pressure.", "A real form can lie above another if it is made at high pressure or temperature. DFT can also misrank two forms, as r²SCAN puts rutile above anatase, and hcp Co above bcc."], "caution": "Some of these results are doubtful; see the notes after them.", "values": {"net_doping_per_cm3": [1e+18, 1e+19, 1e+20, 1e+21], "seebeck_coefficient_microvolt_per_K": {"300 K": [-1, -1, -2, -3], "600 K": [-2, -2, -2, -3], "900 K": [-3, -3, -3, -4]}, "seebeck_coefficient_with_scattering_by_density_of_states_microvolt_per_K": {"300 K": [-3, -3, -3, -4], "600 K": [-7, -7, -7, -10], "900 K": [-12, -12, -12, -14]}, "seebeck_coefficient_by_axis_microvolt_per_K": {"a": {"300 K": [-2, -2, -2, -4], "600 K": [-3, -3, -4, -5], "900 K": [-4, -4, -4, -6]}, "c": {"300 K": [0, 0, 0, 1], "600 K": [2, 2, 2, 2], "900 K": [3, 3, 3, 3]}}, "conductivity_over_relaxation_time_1e18_per_ohm_m_s": {"300 K": [270, 270, 270, 280], "600 K": [270, 270, 270, 280], "900 K": [270, 270, 280, 280]}, "conductivity_over_relaxation_time_by_axis_1e18_per_ohm_m_s": {"a": {"300 K": [320, 320, 320, 330], "600 K": [320, 320, 330, 330], "900 K": [330, 330, 330, 330]}, "c": {"300 K": [170, 170, 170, 170], "600 K": [170, 170, 170, 170], "900 K": [170, 170, 170, 170]}}, "undoped_seebeck_coefficient_microvolt_per_K": {"300 K": -1, "600 K": -2, "900 K": -3}, "undoped_seebeck_coefficient_with_scattering_by_density_of_states_microvolt_per_K": {"300 K": -3, "600 K": -7, "900 K": -12}, "undoped_seebeck_coefficient_by_axis_microvolt_per_K": {"a": {"300 K": -2, "600 K": -3, "900 K": -4}, "c": {"300 K": 0, "600 K": 2, "900 K": 3}}, "undoped_conductivity_over_relaxation_time_1e18_per_ohm_m_s": {"300 K": 270, "600 K": 270, "900 K": 270}, "undoped_conductivity_over_relaxation_time_by_axis_1e18_per_ohm_m_s": {"a": {"300 K": 320, "600 K": 320, "900 K": 330}, "c": {"300 K": 170, "600 K": 170, "900 K": 170}}, "undoped_carriers_of_each_sign_per_cm3": {"300 K": 1.7e+21, "600 K": 1.8e+21, "900 K": 1.8e+21}, "fermi_level_above_the_conduction_band_bottom_eV": {"300 K": [0.45, 0.45, 0.46, 0.53], "600 K": [0.45, 0.45, 0.46, 0.53], "900 K": [0.45, 0.45, 0.46, 0.53]}, "conductivity_mass_in_electron_masses": {"300 K": [0.38, 0.38, 0.38, 0.39], "600 K": [0.38, 0.38, 0.38, 0.4], "900 K": [0.39, 0.39, 0.39, 0.4]}, "seebeck_mass_in_electron_masses": {"300 K": [1.0, 1.0, 0.99, 0.91], "600 K": [0.97, 0.97, 0.97, 0.93], "900 K": [0.97, 0.97, 0.97, 0.95]}, "highest_power_factor_over_relaxation_time_1e10_W_per_m_K2_s": {"300 K": 0.29, "600 K": 0.32, "900 K": 0.43}, "doping_at_that_power_factor_per_cm3": {"300 K": 8e+20, "600 K": 9e+20, "900 K": 1e+21}, "seebeck_coefficient_at_that_power_factor_microvolt_per_K": {"300 K": -3, "600 K": -3, "900 K": -4}, "overlap_of_these_bands_eV": 0.95}, "structure": {"origin_choice": 2, "cell": {"a": 4.446, "c": 13.826}, "sites": [["Sr", "4a", 0, 0.75, 0.125], ["Si", "8e", 0, 0.25, 0.291]], "relaxed_in": "r²SCAN", "starting_structure": "a measured one from the Crystallography Open Database"}, "ground_state": {"method": "r²SCAN", "program": "dft", "energy_above_hull_meV_per_atom": 11, "magnetic_order": "none"}, "notes_on_the_results": {"notes": ["The undoped crystal's own electrons and holes change the coefficient by 10 μV/K or more up to 10²¹ per cm³ at 300 K, up to 10²¹ at 600 K and up to 10²¹ at 900 K, and the second set's often at heavier doping and lower temperature too. Those values hang on the overlap, and on giving electrons and holes the same relaxation time. r²SCAN can close a real gap. HSE06 gives these bands no gap.", "The bands have an overlap of 0.95 eV, against an overlap of 0.85 eV without spin–orbit coupling. A narrow gap or an overlap can change much with the method, and these results with it.", "Within 0.3 eV of their bottom, the conduction bands have minima at a point near k = (0.55, 0, 0) (4 valleys). Here k is in the reciprocal axes of the conventional cell. Valleys with a barrier of under 15 meV between them count as one.", "BoltzTraP2 interpolated the bands from 701 k-points that symmetry leaves distinct, and misses further points in and around the overlap by about 6 meV.", "If the real crystal has a gap, even HSE06 may leave it too narrow or closed, since the structure was relaxed without one, which can move the bonds that set it.", "The undoped values hang on the overlap, and the coefficient above all on the assumption that electrons and holes have the same relaxation time.", "The highest power factor is sought among the dopings of 10¹⁷ to 10²¹ per cm³ that give the coefficient the carriers' own sign, and leave the Fermi level within 0.5 eV of the overlap. At 900 K it is still rising at one of those limits. At 300, 600 and 900 K its coefficient is under 100 μV/K in size, so the carriers' own conduction of heat would leave a poor thermoelectric.", "The remaining notes are on the crystal's structure and ground state.", "The crystal lies 11 meV per atom above another structure of this formula, a measured one (COD 1542132) in space group P4_132."]}, "run_times": {"this_property": ["r²SCAN+SOC single point with band energies, 4 runs (6 atoms, 400 k-points): from 8 s (bands at 38 k-points) to 15 s (bands at 173 k-points) on 16 vCPUs (AMD EPYC), summing to 45 s.", "BoltzTraP2, band interpolation and Boltzmann transport (6 atoms, 7 bands, 701 irreducible k-points): 18 s on 4 vCPUs (AMD EPYC).", "BoltzTraP2, band interpolation and search for valleys (6 atoms, 7 bands, 701 irreducible k-points): 17 s on 4 vCPUs (AMD EPYC).", "Together these used 14 vCPU-minutes."]}}